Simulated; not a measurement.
{"formula": "CuSe2Br", "space_group": "P2_1/c", "property": "phonon spectrum", "method": {"name": "harmonic phonons by finite displacements in r²SCAN+rVV10", "program": "The DFT code for the forces and phonopy 4.13 for the interpolation, with our own scripts for the force constants and sums", "known_error": "In our tests of r²SCAN on insulators without moments, the highest optical frequency at Γ, without any longitudinal shift, was typically 1.3% from the measured one (91 crystals) and the entropy at 298 K 1.2% (62), with nine in ten within about 6 and 4%, but one soft polar mode was 30% too low."}, "notes": ["The force constants are from frozen waves at 8 distinct wavevectors, on a superlattice that is at least 9 Å across.", "The LO–TO splitting is from Born charges and ε∞ found by perturbation theory with r²SCAN.", "The sums over the modes are given whether or not the crystal survives to each temperature, and leave out anharmonicity and thermal expansion.", "An instability between the calculated wavevectors could be missed, as could a weak one to a uniform strain.", "The Debye temperature is that of a Debye spectrum with the same mean frequency, and can lie far from the usual one, which rests on the sound waves.", "The dispersion's lines are in the reciprocal axes of the conventional cell, and run from Γ up to the wave that doubles the primitive cell. A point with * is interpolated, which is least sure for the lowest branches, and can make a real mode imaginary. At ζ = 0 the longitudinal modes have their shift for that direction. On a superlattice under 10 Å across, a low mode with * can be off by half or more, as one was in our test of HfVGe.", "Wavevectors q are in the reciprocal axes of the conventional cell.", "The remaining notes are on the crystal's structure and ground state.", "r²SCAN+rVV10 puts Cu's and Ag's filled d levels too high, so such a compound's gap is typically 0.6 to 1.1 eV too narrow, and can close."], "caution": "Some of these results are doubtful; see the notes after them.", "values": {"has_imaginary_modes": false, "highest_frequency_cm-1": 278, "optical_frequencies_at_gamma_cm-1": [26, 29, 45, 52, 53, 57, 58, 64, 69, 75, 75, 79, 79, 85, 86, 104, 104, 113, 113, 134, 136, 140, 143, 161, 161, 165, 166, 168, 168, 171, 174, 178, 180, 183, 187, 190, 190, 200, 201, 208, 210, 256, 256, 278, 278], "frequencies_at_zone_boundary_cm-1": {"q = (0, 0, 1/2)": [15, 15, 24, 24, 32, 32, 53, 53, 58, 58, 67, 67, 73, 73, 81, 81, 86, 86, 104, 104, 113, 113, 135, 135, 140, 140, 162, 162, 166, 166, 169, 169, 172, 172, 180, 180, 184, 184, 192, 192, 200, 200, 209, 209, 256, 256, 278, 278], "q = (1/2, 0, 1/2)": [30, 30, 39, 39, 41, 41, 51, 51, 59, 59, 70, 70, 76, 76, 82, 82, 84, 84, 91, 91, 114, 114, 138, 138, 147, 147, 158, 158, 163, 163, 168, 168, 173, 173, 180, 180, 185, 185, 188, 188, 203, 203, 208, 208, 257, 257, 277, 277], "q = (1/2, 0, 0)": [30, 34, 35, 39, 40, 45, 51, 51, 55, 62, 70, 70, 75, 78, 80, 83, 83, 84, 87, 93, 113, 115, 137, 137, 143, 153, 156, 156, 164, 165, 167, 169, 171, 175, 179, 180, 186, 186, 188, 188, 204, 204, 208, 208, 257, 258, 277, 278], "q = (0, 1/2, 0)": [36, 36, 45, 45, 48, 48, 52, 52, 60, 60, 64, 64, 73, 73, 75, 75, 94, 94, 97, 97, 123, 123, 124, 124, 151, 151, 154, 154, 166, 166, 168, 168, 175, 175, 179, 179, 192, 192, 194, 194, 203, 203, 204, 204, 266, 266, 266, 266], "q = (0, 1/2, 1/2)": [39, 39, 41, 41, 49, 49, 53, 53, 61, 61, 62, 62, 72, 72, 76, 76, 93, 93, 97, 97, 123, 123, 123, 123, 151, 151, 154, 154, 167, 167, 169, 169, 175, 175, 178, 178, 193, 193, 193, 193, 203, 203, 204, 204, 266, 266, 266, 266], "q = (1/2, 1/2, 0)": [39, 39, 44, 44, 50, 50, 52, 52, 56, 56, 62, 62, 69, 69, 72, 72, 91, 91, 95, 95, 121, 121, 123, 123, 156, 156, 161, 161, 164, 164, 167, 167, 172, 172, 175, 175, 192, 192, 194, 194, 204, 204, 204, 204, 266, 266, 266, 266], "q = (1/2, 1/2, 1/2)": [39, 39, 43, 43, 50, 50, 51, 51, 57, 57, 60, 60, 67, 67, 75, 75, 91, 91, 94, 94, 122, 122, 123, 123, 157, 157, 159, 159, 165, 165, 168, 168, 171, 171, 175, 175, 193, 193, 193, 193, 203, 203, 205, 205, 266, 266, 266, 266]}, "dispersion_cm-1": {"(ζ, 0, 0)": {"ζ = 0": [0, 0, 0, 26, 29, 45, 52, 53, 57, 58, 64, 70, 75, 78, 79, 79, 85, 86, 104, 104, 113, 113, 134, 136, 140, 143, 161, 165, 166, 166, 168, 168, 171, 174, 180, 180, 183, 187, 190, 190, 200, 201, 210, 210, 256, 256, 278, 278], "ζ = 1/4*": [17, 24, 33, 38, 38, 41, 50, 50, 53, 55, 67, 70, 77, 77, 80, 82, 85, 85, 98, 99, 113, 115, 137, 137, 142, 144, 158, 161, 165, 166, 169, 171, 171, 172, 180, 181, 185, 187, 188, 189, 201, 203, 209, 209, 256, 257, 278, 278], "ζ = 1/2": [30, 34, 35, 39, 40, 45, 51, 51, 55, 62, 70, 70, 75, 78, 80, 83, 83, 84, 87, 93, 113, 115, 137, 137, 143, 153, 156, 156, 164, 165, 167, 169, 171, 175, 179, 180, 186, 186, 188, 188, 204, 204, 208, 208, 257, 258, 277, 278]}, "(0, ζ, 0)": {"ζ = 0": [0, 0, 0, 26, 29, 45, 52, 54, 57, 64, 64, 69, 75, 75, 79, 80, 85, 86, 104, 104, 113, 113, 134, 136, 140, 143, 161, 161, 165, 168, 168, 171, 172, 174, 178, 180, 184, 187, 190, 190, 200, 201, 209, 210, 256, 256, 278, 278], "ζ = 1/4*": [19, 34, 38, 40, 41, 43, 52, 53, 60, 61, 66, 67, 72, 72, 77, 78, 85, 87, 101, 103, 117, 118, 128, 129, 145, 153, 156, 160, 161, 166, 167, 170, 171, 176, 179, 180, 189, 189, 189, 192, 202, 203, 206, 207, 258, 259, 274, 275], "ζ = 1/2": [36, 36, 45, 45, 48, 48, 52, 52, 60, 60, 64, 64, 73, 73, 75, 75, 94, 94, 97, 97, 123, 123, 124, 124, 151, 151, 154, 154, 166, 166, 168, 168, 175, 175, 179, 179, 192, 192, 194, 194, 203, 203, 204, 204, 266, 266, 266, 266]}, "(0, 0, ζ)": {"ζ = 0": [0, 0, 0, 26, 29, 45, 52, 53, 57, 58, 64, 71, 75, 76, 79, 79, 85, 86, 104, 104, 113, 113, 134, 136, 140, 143, 161, 162, 166, 168, 168, 168, 171, 174, 179, 180, 183, 187, 190, 193, 200, 201, 209, 210, 256, 256, 278, 278], "ζ = 1/4*": [10, 10, 17, 26, 27, 42, 52, 54, 57, 58, 65, 69, 74, 75, 80, 80, 85, 86, 104, 104, 113, 113, 135, 136, 140, 142, 161, 162, 166, 167, 168, 169, 171, 174, 179, 180, 183, 186, 190, 192, 200, 201, 209, 209, 256, 256, 278, 278], "ζ = 1/2": [15, 15, 24, 24, 32, 32, 53, 53, 58, 58, 67, 67, 73, 73, 81, 81, 86, 86, 104, 104, 113, 113, 135, 135, 140, 140, 162, 162, 166, 166, 169, 169, 172, 172, 180, 180, 184, 184, 192, 192, 200, 200, 209, 209, 256, 256, 278, 278]}}, "density_of_states": {"bin_width_cm-1": 20, "percent_of_modes": [1, 6, 13, 12, 8, 4, 6, 8, 17, 9, 8, 0, 2, 6]}, "mean_frequency_cm-1": 133, "mean_frequency_by_element_cm-1": {"Cu": 130, "Se": 147, "Br": 106}, "debye_temperature_of_the_mean_frequency_K": 255, "widest_gap_cm-1": 46, "branch_groups": [{"branches": 20, "range_cm-1": [0, 105], "kinetic_energy_percent": {"Se": 37, "Br": 36, "Cu": 27}}, {"branches": 24, "range_cm-1": [112, 210], "kinetic_energy_percent": {"Se": 52, "Cu": 28, "Br": 20}}, {"branches": 4, "range_cm-1": [256, 278], "kinetic_energy_percent": {"Se": 99}}], "zero_point_energy_meV_per_atom": 24.7, "vibrational_free_energy_meV_per_atom": {"50 K": 23, "100 K": 17, "200 K": -9, "298 K": -46, "600 K": -203, "1000 K": -472}, "vibrational_entropy_J_per_K_mol_atoms": {"50 K": 7.1, "100 K": 17.1, "200 K": 31.5, "298 K": 40.9, "600 K": 57.9, "1000 K": 70.6}, "isochoric_heat_capacity_J_per_K_mol_atoms": {"50 K": 10.5, "100 K": 18.1, "200 K": 22.8, "298 K": 23.9, "600 K": 24.7, "1000 K": 24.8}, "isochoric_specific_heat_at_298_K_J_per_g_K": 0.317, "mean_on_site_force_constant_N_per_m": {"Cu": 77, "Se": 127, "Br": 68}, "rms_displacement_along_one_axis_at_298_K_Å": {"Cu": 0.149, "Se": 0.135, "Br": 0.15}, "rms_displacement_along_one_axis_at_0_K_Å": {"Cu": 0.054, "Se": 0.047, "Br": 0.052}, "rms_displacement_by_axis_at_298_K_Å": {"Cu": {"a": 0.115, "b": 0.144, "c": 0.169}, "Se": {"a": 0.116, "b": 0.133, "c": 0.148}, "Br": {"a": 0.133, "b": 0.168, "c": 0.14}}}, "structure": {"cell": {"a": 7.853, "b": 4.807, "c": 11.84, "beta": 116.46}, "sites": [["Cu", "4e", 0.1847, 0.1648, 0.2478], ["Se", "4e", 0.3002, -0.0008, 0.6543], ["Se", "4e", 0.4233, 0.6733, 0.8414], ["Br", "4e", 0.0999, 0.0855, 0.8928]], "relaxed_in": "r²SCAN+rVV10", "starting_structure": "a calculated one from the Materials Project"}, "ground_state": {"method": "r²SCAN+rVV10", "program": "dft", "energy_above_hull_meV_per_atom": 0, "magnetic_order": "none"}, "notes_on_the_results": {"notes": ["The optical frequencies at Γ are without the shift of the longitudinal modes, which takes none above the highest.", "The zone's boundary is listed only where a wave doubles the cell. The softest mode there has 54% of its kinetic energy on Se, 23% on Br and 23% on Cu.", "The displacements are rough, since they rest on long waves that slide layers, chains or molecules past one another."]}, "run_times": {"this_property": ["r²SCAN+rVV10 single point, 109 runs: from 22 s (16 atoms, 144 k-points) to 3.1 min (32 atoms, 72 k-points) on 16 vCPUs (Intel Xeon), summing to 2.8 h.", "r²SCAN DFPT permittivity and Born charges with their ground state (16 atoms, 60 k-points, further k-points of its own for the field's response): 94 s on 16 vCPUs (Intel Xeon).", "phonopy, phonon spectrum and thermal properties from given force constants (16 atoms): 7 s on 4 vCPUs (Intel Xeon).", "phonopy, phonon density of states from given force constants (16 atoms): 2 s on 4 vCPUs (Intel Xeon).", "phonopy, phonon dispersion from given force constants (16 atoms): 1 s on 4 vCPUs (Intel Xeon).", "Together these used 45 vCPU-hours."]}}